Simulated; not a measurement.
{"formula": "BaCuP", "space_group": "P2_13", "property": "electric field gradients and quadrupole couplings", "method": {"name": "r²SCAN", "program": "dft", "known_error": "In our tests on 74 crystals, 83 quadrupole couplings of various elements lay typically 10% from the measured ones, and within 25% four times in five, though small ones can be far off."}, "notes": ["The gradients are for atoms at rest. Vzz is the tensor's principal value of largest size. A coupling is the size of eQVzz/h, for the isotope's tabulated quadrupole moment Q (Stone, IAEA, INDC(NDS)-0833, 2021)."], "caution": "The crystal's structure or ground state is in some doubt; see the notes after the results.", "structure": {"cell": {"a": 6.515}, "sites": [["Ba", "4a", 0.107, 0.107, 0.107], ["Cu", "4a", 0.3928, 0.3928, 0.3928], ["P", "4a", 0.828, 0.828, 0.828]], "relaxed_in": "r²SCAN", "starting_structure": "a calculated one from the Alexandria database"}, "values": {"sites": {"Ba": {"Vzz_1e21_V_per_m2": -2.43, "asymmetry": 0.0, "isotope": "137Ba", "quadrupole_coupling_size_MHz": 13.8, "highest_NQR_line_MHz": 6.92}, "Cu": {"Vzz_1e21_V_per_m2": 11.5, "asymmetry": 0.0, "Vzz_axis": "along ⟨111⟩", "isotope": "63Cu", "quadrupole_coupling_size_MHz": 61.1, "highest_NQR_line_MHz": 30.6}, "P": {"Vzz_1e21_V_per_m2": -4.18, "asymmetry": 0.0}}}, "ground_state": {"method": "r²SCAN", "program": "dft", "energy_above_hull_meV_per_atom": 20, "magnetic_order": "none"}, "notes_on_the_results": {"notes": ["Among the atoms of Cu, Vzz lies along 4 different directions.", "By Löwdin's projections, Cu's d orbitals hold 9.74 electrons, and dxy + dx²−y² − (dxz + dyz)/2 − dz² is −0.04, with z along the axis of Vzz. These counts move charge from anions to cations, so they compare only between sites with like neighbours, and to about 0.03 electron. A positive imbalance makes Vzz more positive, but uneven p orbitals, which aren't counted, often outweigh it.", "The remaining notes are on the crystal's structure and ground state.", "The crystal lies 20 meV per atom above another structure of this formula, one from the Materials Project in space group P6_3/mmc.", "At its size, the gap in r²SCAN is typically 20 to 40% too narrow, by our tests, and can be under half the real one."]}, "run_times": {"this_property": ["r²SCAN single point with electric field gradients (12 atoms, 128 k-points): 23 s on 4 vCPUs (Intel Xeon).", "r²SCAN single point (12 atoms, 128 k-points): 31 s on 4 vCPUs (Intel Xeon).", "Together these used 3.6 vCPU-minutes."]}}